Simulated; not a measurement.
{"material": "amorphous Al₅₄Hf₄₆ oxynitride with 5% N", "nominal_atomic_percent": {"Al": 20.09, "Hf": 17.11, "N": 3.14, "O": 59.66}, "how_its_cells_were_made": "The learned potential PET-MAD-S 1.6 cooled 6 melts of about 99 atoms (starting temperature 4000 to 4500 K) at 88 to 99 K/ps, with its pressure corrected to DFT's, to 45% of their starting temperature, and then to 300 K in a few ps. VASP, in r²SCAN+rVV10 without spin, then relaxed each glass's atoms and volume at 0 K. Springs kept the hot anions from pairing. So fast a quench leaves more disorder than a real glass has, and the composition may really crystallise or unmix.", "cell": "Number 3 of 6. One cell's values scatter about the glass's.", "atoms_in_the_cell": {"Al": 19, "Hf": 17, "N": 3, "O": 58}, "structure": {"method": "A learned potential's quench, last relaxed in r²SCAN+rVV10 by our DFT code.", "cubic_cell_side_angstrom": 10.477, "positions_angstrom": {"Al": [[1.64, 4.37, 7.55], [10.37, 6.41, 0.87], [3.2, 10.01, 0.55], [7.11, 2.18, 2.34], [5.23, 6.81, 1.24], [4.16, 0.87, 5.77], [8.15, 8.39, 6.33], [5.35, 7.57, 8.68], [1.98, 4.2, 0.17], [0.13, 4.97, 4.49], [9.01, 2.7, 4.63], [9.79, 3.27, 1.62], [6.0, 2.84, 5.22], [5.41, 4.56, 2.92], [9.11, 0.05, 1.81], [5.79, 8.52, 5.0], [10.19, 6.68, 8.08], [2.44, 6.18, 2.47], [9.88, 0.1, 6.5]], "Hf": [[0.23, 8.07, 4.03], [2.5, 7.14, 9.61], [4.64, 4.64, 7.96], [3.54, 9.14, 3.37], [8.01, 6.32, 2.76], [2.69, 3.7, 4.91], [2.37, 8.53, 6.57], [6.89, 0.29, 7.84], [4.73, 2.19, 10.04], [8.14, 8.27, 9.56], [2.37, 1.16, 7.92], [9.57, 3.2, 7.61], [6.26, 9.6, 1.29], [3.79, 1.96, 2.53], [0.93, 0.76, 3.52], [7.41, 4.6, 10.37], [7.32, 5.57, 6.05]], "N": [[6.23, 9.07, 9.37], [1.69, 5.95, 0.82], [4.56, 3.37, 4.12]], "O": [[8.44, 9.55, 0.54], [8.66, 6.87, 7.18], [3.12, 4.78, 6.59], [10.06, 1.52, 2.06], [1.75, 9.72, 4.63], [10.09, 1.36, 5.08], [9.04, 5.25, 1.26], [3.62, 10.25, 6.99], [4.11, 0.58, 4.06], [0.07, 5.02, 8.02], [6.8, 5.1, 4.06], [6.4, 5.35, 1.61], [4.32, 8.6, 1.38], [5.58, 2.89, 1.9], [9.41, 6.25, 4.45], [3.71, 7.73, 7.97], [5.65, 9.17, 3.39], [0.98, 10.27, 7.26], [4.04, 8.24, 5.17], [7.36, 2.4, 4.1], [2.48, 0.16, 2.12], [4.77, 0.6, 1.11], [7.43, 0.48, 2.27], [4.56, 6.68, 10.07], [2.12, 8.83, 10.36], [5.56, 4.07, 9.7], [9.91, 7.13, 9.79], [3.24, 3.11, 0.85], [8.59, 9.37, 7.89], [3.14, 0.76, 9.73], [8.09, 2.98, 1.17], [7.18, 7.4, 5.01], [8.23, 3.83, 8.76], [2.62, 4.85, 9.04], [8.63, 3.89, 5.93], [10.16, 9.74, 2.94], [9.47, 9.15, 5.47], [2.01, 2.46, 3.38], [4.21, 5.93, 2.5], [6.55, 9.3, 6.38], [9.78, 7.34, 2.26], [3.98, 2.65, 8.23], [2.05, 7.8, 2.96], [9.79, 3.74, 3.43], [1.72, 5.15, 3.7], [5.89, 6.32, 7.46], [2.8, 1.99, 6.0], [6.4, 1.37, 9.37], [7.29, 6.46, 9.75], [0.76, 4.01, 5.84], [6.0, 4.05, 6.5], [6.83, 7.68, 1.71], [5.79, 1.39, 6.24], [1.05, 2.68, 8.06], [1.26, 7.48, 8.02], [1.25, 7.25, 5.52], [8.72, 1.29, 7.29], [0.43, 3.51, 0.35]]}}, "density": {"method": "The volume that VASP's r²SCAN+rVV10 gave after the learned potential's quench.", "known_error": "It was 4% from the measured density (root mean square) in 45 oxide glasses and dense films.", "g_per_cm3": 6.52}, "thermal_conductivity": {"method": "Calculated by the harmonic theory of Allen and Feldman, in r²SCAN+rVV10 without spin, by our plane-wave PAW DFT code. That relaxed the cell's atoms again at its volume, to 0.003 eV/Å, and found its force constants by perturbation theory, at 500 eV and Γ. They were interpolated to 4×4×4 wavevectors, with the long-ranged forces of the Born charges. A mode's diffusivity sums its couplings to the others by the heat flux, and we gave that sum's delta function a Gaussian's standard deviation of 1.4 meV, which is four spacings of the lower half of the modes. The modes have Bose–Einstein statistics, and the structure is frozen at every temperature. Anharmonicity, the long free paths of sound waves, any electrons' heat and a film's interfaces are left out.", "known_error": "It usually reads low, and it failed its check on films. For about 55 bulk oxide glasses at room temperature, it gave a median 0.8 of the measured value, and 0.65 to 1.1 for eight in ten. About a quarter of those were measured as diffusivities, which we multiplied by our own heat capacities. For 19 oxide and nitride films the median was 0.8 too, but that range was 0.5 to 1.6, and it predicted the changes between one laboratory's films no better than assuming none. In–Zn and In–Ga–Zn oxides read 0.45 to 0.75, and no oxide of Hf or Zr could be checked. Other temperatures are nearly unchecked, and the cold values can be much lower still, as Si₃N₄'s was at 100 K.", "at_300_k_w_per_m_k": 0.857, "along_x_y_and_z_at_300_k_w_per_m_k": [0.864, 0.869, 0.84], "by_temperature_w_per_m_k": {"100 K": 0.367, "150 K": 0.54, "200 K": 0.677, "250 K": 0.78, "300 K": 0.857, "400 K": 0.958, "500 K": 1.02, "600 K": 1.05}}, "dielectric_response": {"method": "Perturbation theory in r²SCAN+rVV10 by our DFT code, on a shifted 2×2×2 mesh, with the ions' part from the harmonic modes at Γ. One soft mode can dominate that part in a cell.", "known_error": "These weren't themselves checked against measurements. In 356 oxide cells both constants were a median 2% above those of a method in VASP, whose static constant erred by about 25% against measured oxides. That one was 1.6 to 1.8 times too high for five of nine films with much La or Zr, and only 0.4 to 0.6 of the four highest measured constants, those of Nb₂O₅, SrTa₂O₆, LaLuO₃ and a bismuth borate.", "electronic_dielectric_constant": 3.67, "static_dielectric_constant": 16.6, "mean_born_charges_e": {"Al": 2.87, "Hf": 4.76, "N": -2.53, "O": -2.2}}, "run_times": ["r²SCAN+rVV10 relaxation, perturbation theory with a field and Allen–Feldman sums in our DFT code (97 atoms): 530 s on 16 vCPUs (AMD EPYC)."]}